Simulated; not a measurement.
{"material": "amorphous Sr₀.₈La₀.₂O₀.₈N₀.₂ on monolayer MoS₂", "family": "amorphous insulators on monolayer channels", "design": {"channel": "MoS2", "host": "Sr", "guest": "La", "share": 0.2, "nitrogen": 0.2}, "what": "one periodic stack of partly crystallised Sr₀.₈La₀.₂O₀.₈N₀.₂ and monolayer MoS₂, with two interfaces", "formula": "La11Mo12Sr44H8N11O48S24", "method": "A stack is periodic, with one perfect trigonal prismatic sheet of 12 formula units between the two faces of a film of the insulator. The film was melted and quenched alone by the learned potential PET-MAD, with every mass set to 25 u, and four hydrogens on each face, which extra anions balance (two H₂O in an oxide). Restraints kept it within 21 Å, the anions apart, and each hydrogen on an anion near its face. That potential, with D3's dispersion, laid the sheet on the film and set the stack's height. Then r²SCAN+rVV10 relaxed its atoms for up to about eight steps at Γ, and r²SCAN at one other k-point lined up the sheet and the film's middle by the potentials at their atoms. The insulator's edges are medians over 6 cells of the glass alone, which PET-MAD quenched and r²SCAN relaxed. They are from PBE0 with 1/ε∞ of exact exchange, in one snapshot of PET-MAD's zero-point and 300 K vibrations. The sheet is cut from the 2H crystal, as r²SCAN+rVV10 relaxes that. Its edges are the free sheet's in HSE06, each moved as spin–orbit coupling moves r²SCAN's. The code is our DFT code, but for the crystal, the spin–orbit shifts and the glass's ε∞, which are VASP's.", "check_against_measurements": {"summary": "This method failed its check, against 20 barriers for holes by photoemission on MoS₂ and WS₂ of one or more layers. A change of insulator was 1.31 eV off (root mean square), where 0.5 was allowed and predicting no change gives 1.28. The values were 1.0 eV off, and the worst, one each of TiO₂ and ZnO, 2.5 eV. Three changes of channel on silica were 0.95 eV off, against 0.57. Six conduction edges by internal photoemission were from 0.4 eV too low to 1.4 eV too high. These figures are from before hydrogen was tethered to the anions in the melt. The channel's gap, which the barrier for electrons subtracts, is unchecked, as are the density, the permittivity and the bonds.", "properties": {}}, "caveats": ["The barriers rest on the dipoles of the film's faces, which the potential and the assumed amount of hydrogen set, and the standard errors leave that out. The potential feels no long-range field, and nothing keeps a film unpolarised. So a stack's barriers are for the film's middle, between faces whose own can differ by 2 eV. An insulator that is grown on a sheet may meet it quite differently, and its screening of the sheet's gap isn't included.", "A stack has a gap if r²SCAN gives it over 0.3 eV at its one k-point. The others are averaged in, and the mean is unsound if they are the majority.", "By our own rule, a cell is partly crystallised if its cations' strongest Bragg peak is over half a perfect crystal's. Glassy ones have 0.15 to 0.4 of it, and some lie between.", "The hybrid's gaps of these glasses can miss those of real films by about 2 eV either way. Silica's is 9.9 eV against a measured 8.9 (Afanas'ev and Stesmans, 2000).", "The quick quench leaves defects in some films, such as molecules of water, or silicon with under four anions."], "caution": "Some of these results are doubtful; see the notes after them.", "this_stack": {"electron_barrier_ev": null, "hole_barrier_ev": null, "r2scan_gap_at_one_k_point_ev": 0.016}, "mean_of_all_stacks": {"electron_barrier_ev": null, "hole_barrier_ev": null, "percent_with_a_gap": 0.0}, "partly_crystallised": true, "strongest_bragg_peak_of_the_cations": 0.862, "closest_pair_across_without_hydrogen": {"atoms": "S–Sr", "angstrom": 2.87}, "hydrogens_on_no_anion": 0, "oxygens_with_two_or_more_hydrogens": 0, "quench_ps": 15.0, "structure_from_learned_potential": {"lattice_angstrom": [[11.0, 0.0, 0.0], [-5.5, 9.526, 0.0], [0.0, 0.0, 27.101]], "sites_fractional": [["Mo", 0.1607, 0.6493, 0.0573], ["S", 0.83, 0.3158, 0.0003], ["S", 0.8284, 0.3154, 0.1151], ["Mo", 0.3309, 0.982, 0.0582], ["S", 0.9951, 0.6499, 0.0], ["S", 0.9951, 0.647, 0.1159], ["Mo", 0.1622, 0.152, 0.0593], ["S", 0.8245, 0.8123, 0.0025], ["S", 0.8261, 0.8146, 0.1152], ["Mo", 0.3296, 0.4825, 0.0579], ["S", 0.9952, 0.1488, 0.0012], ["S", 0.9947, 0.1501, 0.1169], ["Mo", 0.4943, 0.8151, 0.0579], ["S", 0.1623, 0.482, 0.0004], ["S", 0.1623, 0.483, 0.1143], ["Mo", 0.4955, 0.3159, 0.0576], ["S", 0.1621, 0.9832, 0.0037], ["S", 0.1645, 0.9839, 0.1152], ["Mo", 0.6596, 0.6457, 0.0586], ["S", 0.3282, 0.3153, 0.0007], ["S", 0.3307, 0.3176, 0.1156], ["Mo", 0.8281, 0.9837, 0.0587], ["S", 0.4958, 0.649, 0.0006], ["S", 0.4952, 0.649, 0.1154], ["Mo", 0.6624, 0.1495, 0.0574], ["S", 0.3287, 0.8159, 0.9999], ["S", 0.3277, 0.8144, 0.1153], ["Mo", 0.8294, 0.4826, 0.0577], ["S", 0.4954, 0.1489, 0.0001], ["S", 0.4974, 0.1507, 0.1149], ["Mo", 0.9939, 0.8122, 0.0591], ["S", 0.6619, 0.482, 0.0001], ["S", 0.6619, 0.4804, 0.1153], ["Mo", 0.9952, 0.3149, 0.0581], ["S", 0.6611, 0.9817, 0.0003], ["S", 0.66, 0.9828, 0.1155], ["O", 0.5814, 0.5192, 0.8465], ["N", 0.0564, 0.5188, 0.8551], ["O", 0.547, 0.9573, 0.5464], ["Sr", 0.7873, 0.9617, 0.5452], ["Sr", 0.4114, 0.2358, 0.6326], ["N", 0.6875, 0.9956, 0.796], ["O", 0.8072, 0.9835, 0.889], ["La", 0.492, 0.9891, 0.2156], ["O", 0.4243, 0.2004, 0.5429], ["Sr", 0.6693, 0.2046, 0.772], ["N", 0.5596, 0.1582, 0.6873], ["Sr", 0.0097, 0.9282, 0.452], ["O", 0.2432, 0.016, 0.8903], ["N", 0.0207, 0.8758, 0.3654], ["O", 0.523, 0.4228, 0.2538], ["O", 0.2026, 0.7725, 0.7483], ["La", 0.5553, 0.9893, 0.6383], ["Sr", 0.9086, 0.1946, 0.4402], ["Sr", 0.7803, 0.4561, 0.4295], ["Sr", 0.2227, 0.3226, 0.719], ["Sr", 0.165, 0.2113, 0.5412], ["Sr", 0.6582, 0.2103, 0.5335], ["Sr", 0.1398, 0.7212, 0.4252], ["O", 0.056, 0.4596, 0.4366], ["Sr", 0.6483, 0.7033, 0.6546], ["O", 0.1703, 0.2226, 0.6329], ["O", 0.0335, 0.949, 0.5479], ["O", 0.1632, 0.3768, 0.2519], ["O", 0.3267, 0.4572, 0.5291], ["N", 0.6743, 0.7059, 0.5593], ["Sr", 0.5545, 0.481, 0.756], ["O", 0.4933, 0.9421, 0.3609], ["La", 0.936, 0.2097, 0.2493], ["La", 0.2776, 0.4599, 0.4439], ["O", 0.7538, 0.4354, 0.3443], ["Sr", 0.1638, 0.5864, 0.2226], ["Sr", 0.9265, 0.2343, 0.8592], ["Sr", 0.9395, 0.7427, 0.7449], ["O", 0.6321, 0.7001, 0.3353], ["O", 0.3457, 0.2377, 0.7739], ["Sr", 0.4493, 0.7784, 0.7563], ["Sr", 0.1768, 0.6967, 0.6534], ["Sr", 0.9476, 0.6546, 0.309], ["La", 0.8802, 0.6939, 0.5605], ["O", 0.0591, 0.086, 0.2693], ["O", 0.175, 0.6812, 0.3411], ["Sr", 0.1574, 0.1767, 0.3512], ["Sr", 0.8408, 0.926, 0.3275], ["O", 0.7775, 0.4411, 0.5653], ["La", 0.8214, 0.5275, 0.8509], ["N", 0.8048, 0.478, 0.769], ["O", 0.9018, 0.1785, 0.3438], ["Sr", 0.9713, 0.2603, 0.6268], ["Sr", 0.1141, 0.089, 0.8118], ["Sr", 0.0566, 0.9687, 0.6421], ["N", 0.4389, 0.7643, 0.8534], ["Sr", 0.2694, 0.9453, 0.3258], ["O", 0.3778, 0.1849, 0.3552], ["O", 0.5516, 0.4603, 0.6656], ["O", 0.442, 0.7572, 0.6536], ["Sr", 0.989, 0.9423, 0.9133], ["La", 0.5242, 0.9415, 0.4438], ["O", 0.9298, 0.231, 0.5372], ["Sr", 0.2177, 0.8008, 0.8437], ["Sr", 0.0699, 0.4363, 0.3382], ["O", 0.5562, 0.452, 0.4439], ["O", 0.1235, 0.7858, 0.2406], ["La", 0.7046, 0.7823, 0.8334], ["N", 0.4313, 0.7556, 0.2385], ["O", 0.3159, 0.9436, 0.4579], ["Sr", 0.0604, 0.4909, 0.7627], ["Sr", 0.7754, 0.4422, 0.6667], ["Sr", 0.5459, 0.4562, 0.5341], ["O", 0.4282, 0.0327, 0.8078], ["Sr", 0.3953, 0.1899, 0.4423], ["O", 0.0221, 0.2379, 0.7757], ["N", 0.6888, 0.259, 0.8699], ["La", 0.3239, 0.0274, 0.7333], ["Sr", 0.2976, 0.2541, 0.2334], ["O", 0.7815, 0.9459, 0.4528], ["O", 0.2779, 0.9634, 0.6408], ["O", 0.0811, 0.0005, 0.7297], ["Sr", 0.446, 0.2409, 0.857], ["Sr", 0.3235, 0.5097, 0.8521], ["O", 0.1614, 0.2471, 0.884], ["Sr", 0.4118, 0.7073, 0.3304], ["Sr", 0.5258, 0.4361, 0.3421], ["O", 0.9441, 0.4367, 0.2603], ["O", 0.1572, 0.1981, 0.4474], ["La", 0.411, 0.6887, 0.5552], ["O", 0.7112, 0.7537, 0.7445], ["O", 0.7928, 0.9298, 0.2309], ["O", 0.6822, 0.1539, 0.2518], ["O", 0.3351, 0.0438, 0.2384], ["O", 0.2961, 0.4463, 0.3621], ["O", 0.9068, 0.7091, 0.6491], ["O", 0.7857, 0.0157, 0.6422], ["O", 0.677, 0.2009, 0.4447], ["O", 0.4386, 0.7016, 0.4534], ["O", 0.9313, 0.6705, 0.4756], ["Sr", 0.607, 0.6613, 0.2401], ["Sr", 0.7146, 0.3873, 0.2349], ["N", 0.9295, 0.7929, 0.8395], ["Sr", 0.6681, 0.1818, 0.341], ["O", 0.8268, 0.6564, 0.2268], ["Sr", 0.2721, 0.9345, 0.5469], ["Sr", 0.8485, 0.0192, 0.7319], ["Sr", 0.0067, 0.9107, 0.2119], ["La", 0.5842, 0.9867, 0.8723], ["O", 0.0091, 0.4514, 0.6742], ["N", 0.2051, 0.6834, 0.5614], ["O", 0.337, 0.5326, 0.7644], ["Sr", 0.0075, 0.4852, 0.5253], ["Sr", 0.6585, 0.7037, 0.4297], ["H", 0.2092, 0.8786, 0.2357], ["H", 0.4265, 0.7238, 0.2024], ["H", 0.7291, 0.922, 0.2051], ["H", 0.8745, 0.6458, 0.1987], ["H", 0.0782, 0.5295, 0.8924], ["H", 0.269, 0.0294, 0.9247], ["H", 0.7039, 0.2748, 0.9074], ["H", 0.1805, 0.2557, 0.9189]]}, "structure_after_r2scan": {"lattice_angstrom": [[11.0, 0.0, 0.0], [-5.5, 9.526, 0.0], [0.0, 0.0, 27.101]], "sites_fractional": [["Mo", 0.153, 0.671, 0.0577], ["S", 0.8163, 0.3338, 0.001], ["S", 0.8148, 0.3327, 0.1159], ["Mo", 0.3218, 0.9941, 0.0588], ["S", 0.9812, 0.6667, 0.0011], ["S", 0.9823, 0.6649, 0.1154], ["Mo", 0.1463, 0.1772, 0.0591], ["S", 0.8073, 0.833, 0.0054], ["S", 0.8119, 0.8348, 0.1154], ["Mo", 0.317, 0.5005, 0.0584], ["S", 0.9825, 0.1672, 0.9984], ["S", 0.9834, 0.1689, 0.1197], ["Mo", 0.4785, 0.8326, 0.0583], ["S", 0.1474, 0.4982, 0.001], ["S", 0.1469, 0.4989, 0.1145], ["Mo", 0.4873, 0.3385, 0.0582], ["S", 0.1543, 0.0073, 0.0049], ["S", 0.1543, 0.0065, 0.1144], ["Mo", 0.6435, 0.6541, 0.0596], ["S", 0.3183, 0.3361, 0.0008], ["S", 0.3197, 0.3375, 0.1161], ["Mo", 0.821, 0.0136, 0.0592], ["S", 0.4832, 0.6664, 0.0012], ["S", 0.4813, 0.6664, 0.1163], ["Mo", 0.6483, 0.1657, 0.0579], ["S", 0.3171, 0.8321, 0.9992], ["S", 0.315, 0.8293, 0.1172], ["Mo", 0.811, 0.4994, 0.0583], ["S", 0.4823, 0.1673, 0.0003], ["S", 0.4844, 0.1696, 0.1156], ["Mo", 0.9814, 0.8323, 0.0594], ["S", 0.6494, 0.4986, 0.9993], ["S", 0.6488, 0.4958, 0.1181], ["Mo", 0.9804, 0.3244, 0.0585], ["S", 0.6478, 0.9992, 0.0005], ["S", 0.6478, 0.9995, 0.1157], ["O", 0.5797, 0.4971, 0.8438], ["N", 0.0665, 0.4993, 0.8537], ["O", 0.5562, 0.9548, 0.5472], ["Sr", 0.7928, 0.9601, 0.5429], ["Sr", 0.4086, 0.2192, 0.6348], ["N", 0.6622, 0.9491, 0.7886], ["O", 0.847, 0.9628, 0.8758], ["La", 0.494, 0.0126, 0.2103], ["O", 0.4283, 0.1961, 0.5456], ["Sr", 0.6895, 0.1873, 0.7673], ["N", 0.5679, 0.1498, 0.6873], ["Sr", 0.0213, 0.9315, 0.4476], ["O", 0.2192, 0.9881, 0.8882], ["N", 0.0306, 0.9131, 0.359], ["O", 0.5345, 0.4347, 0.2516], ["O", 0.2024, 0.7513, 0.7482], ["La", 0.5592, 0.9765, 0.6386], ["Sr", 0.9157, 0.1971, 0.437], ["Sr", 0.7791, 0.4564, 0.4362], ["Sr", 0.209, 0.2859, 0.7244], ["Sr", 0.166, 0.2066, 0.5422], ["Sr", 0.6575, 0.2036, 0.5343], ["Sr", 0.1637, 0.71, 0.4352], ["O", 0.0693, 0.4537, 0.44], ["Sr", 0.6523, 0.6927, 0.6526], ["O", 0.1698, 0.2071, 0.6363], ["O", 0.0413, 0.9453, 0.5471], ["O", 0.1739, 0.4018, 0.248], ["O", 0.324, 0.4535, 0.5305], ["N", 0.6782, 0.7033, 0.5566], ["Sr", 0.5538, 0.4513, 0.7521], ["O", 0.5181, 0.9546, 0.3582], ["La", 0.9435, 0.2306, 0.247], ["La", 0.2918, 0.4551, 0.4428], ["O", 0.764, 0.4533, 0.3518], ["Sr", 0.1739, 0.6083, 0.2213], ["Sr", 0.9452, 0.222, 0.8653], ["Sr", 0.9433, 0.7148, 0.7421], ["O", 0.6352, 0.7063, 0.337], ["O", 0.341, 0.2116, 0.7749], ["Sr", 0.4337, 0.7445, 0.7503], ["Sr", 0.177, 0.6853, 0.6513], ["Sr", 0.952, 0.6688, 0.3155], ["La", 0.8861, 0.6919, 0.5553], ["O", 0.0672, 0.1125, 0.2653], ["O", 0.1829, 0.6959, 0.3475], ["Sr", 0.1672, 0.1845, 0.3473], ["Sr", 0.8276, 0.9424, 0.3302], ["O", 0.7895, 0.4423, 0.5582], ["La", 0.8136, 0.4956, 0.849], ["N", 0.8008, 0.4529, 0.7683], ["O", 0.9081, 0.1978, 0.3424], ["Sr", 0.9697, 0.2399, 0.6311], ["Sr", 0.0935, 0.0519, 0.8172], ["Sr", 0.0549, 0.9529, 0.6421], ["N", 0.4355, 0.7484, 0.8608], ["Sr", 0.2829, 0.9536, 0.3273], ["O", 0.3933, 0.1948, 0.3555], ["O", 0.5606, 0.4495, 0.6609], ["O", 0.4416, 0.7446, 0.6559], ["Sr", 0.9687, 0.8701, 0.9175], ["La", 0.5358, 0.9492, 0.4404], ["O", 0.9374, 0.2208, 0.5416], ["Sr", 0.2088, 0.7761, 0.8428], ["Sr", 0.081, 0.4504, 0.338], ["O", 0.55, 0.4525, 0.4475], ["O", 0.1222, 0.7989, 0.2422], ["La", 0.7049, 0.7531, 0.8282], ["N", 0.4493, 0.7836, 0.2372], ["O", 0.3262, 0.9497, 0.4569], ["Sr", 0.0616, 0.4689, 0.7623], ["Sr", 0.7787, 0.4316, 0.6609], ["Sr", 0.5418, 0.4489, 0.5385], ["O", 0.4262, 0.013, 0.8104], ["Sr", 0.3994, 0.1921, 0.442], ["O", 0.0024, 0.2118, 0.7769], ["N", 0.6981, 0.2252, 0.8708], ["La", 0.3244, 0.009, 0.7343], ["Sr", 0.304, 0.2732, 0.2305], ["O", 0.7895, 0.9478, 0.4497], ["O", 0.278, 0.9507, 0.6425], ["O", 0.0759, 0.978, 0.7323], ["Sr", 0.4374, 0.2132, 0.8557], ["Sr", 0.3347, 0.4916, 0.8542], ["O", 0.1904, 0.2439, 0.8809], ["Sr", 0.4202, 0.7157, 0.3278], ["Sr", 0.5364, 0.446, 0.3402], ["O", 0.9513, 0.4586, 0.2609], ["O", 0.166, 0.1984, 0.4473], ["La", 0.4165, 0.6891, 0.5514], ["O", 0.7186, 0.7241, 0.7432], ["O", 0.7865, 0.9416, 0.2366], ["O", 0.6876, 0.1725, 0.2476], ["O", 0.338, 0.0587, 0.2392], ["O", 0.3042, 0.4542, 0.3597], ["O", 0.9132, 0.6953, 0.6456], ["O", 0.7891, 0.9927, 0.6439], ["O", 0.6855, 0.2023, 0.4467], ["O", 0.4386, 0.7053, 0.4555], ["O", 0.9438, 0.6833, 0.4699], ["Sr", 0.6171, 0.6731, 0.2361], ["Sr", 0.7284, 0.4083, 0.2265], ["N", 0.9279, 0.7431, 0.8397], ["Sr", 0.6751, 0.2023, 0.3373], ["O", 0.8369, 0.6704, 0.2299], ["Sr", 0.2778, 0.9373, 0.5464], ["Sr", 0.8463, 0.9877, 0.7314], ["Sr", 0.9997, 0.9245, 0.2135], ["La", 0.5794, 0.9641, 0.862], ["O", 0.009, 0.4412, 0.6732], ["N", 0.2111, 0.6853, 0.5575], ["O", 0.3304, 0.5046, 0.7664], ["Sr", 0.0173, 0.4653, 0.5283], ["Sr", 0.6585, 0.7036, 0.4309], ["H", 0.2072, 0.8922, 0.2367], ["H", 0.4404, 0.7512, 0.2009], ["H", 0.6953, 0.9324, 0.2302], ["H", 0.9237, 0.6762, 0.2193], ["H", 0.0794, 0.5145, 0.8915], ["H", 0.2498, 0.0114, 0.922], ["H", 0.7052, 0.2338, 0.9087], ["H", 0.1981, 0.227, 0.9154]]}, "definitions": "The barrier for holes is the channel's valence edge less the insulator's, and that for electrons is the insulator's conduction edge less the channel's. By our own rule, the glass's valence edge passes over one filled level for every 20 anions, which in oxides usually puts it 0.2 to 0.7 eV under the highest, and with nitrogen can put it further. Its conduction edge passes over up to as many empty levels that are spread over fewer than ten atoms.", "notes_on_the_results": {"caveats": ["Half or more of this design's stacks partly crystallised, so its mean barriers aren't those of a wholly amorphous insulator."], "why_null": "Most of this design's stacks have no gap, so charge can cross their interfaces and pin the line-up. The mean barriers are left null, as are those of each stack with no gap."}, "run_times": ["r²SCAN and HSE06 on the channel in our DFT code, 2 runs (3 to 12 atoms): 8 to 30 s each on 16 vCPUs (AMD EPYC, Intel Xeon).", "melt, quench and vibrations of the glass with PET-MAD, 6 runs (100 atoms): 963 to 1,903 s each on 4 vCPUs (AMD EPYC, Intel Xeon).", "r²SCAN relaxation of the glass in our DFT code, 6 runs (100 atoms): 380 to 931 s each on 16 vCPUs (AMD EPYC, Intel Xeon).", "levels of the glass in our DFT code, once with HSE06 and twice with dielectric-dependent PBE0, 6 runs (100 atoms): 345 to 885 s each on 16 vCPUs (AMD EPYC, Intel Xeon).", "melt and quench of the film with PET-MAD, 16 runs (122 atoms): 843 to 2,478 s each on 4 vCPUs (AMD EPYC, Intel Xeon).", "relaxation of the sheet on the film with PET-MAD and D3, 16 runs (158 atoms): 174 to 564 s each on 4 vCPUs (AMD EPYC, Intel Xeon).", "r²SCAN+rVV10 relaxation of the stack in our DFT code, 16 runs (158 atoms): 90 to 187 s each on 16 vCPUs (AMD EPYC, Intel Xeon)."]}